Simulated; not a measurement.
{"formula": "NaHgRhF6", "space_group": "P-31c", "property": "electric field gradients and quadrupole couplings", "method": {"name": "r²SCAN", "program": "dft", "known_error": "These runs use's own PAW data, which differ from the ground state's."}, "notes": ["The gradients are for atoms at rest. Vzz is the tensor's principal value of largest size. A coupling is the size of eQVzz/h, for the isotope's tabulated quadrupole moment Q (Stone, IAEA, INDC(NDS)-0833, 2021).", "Spin–orbit coupling is left out, which can move the gradients at and beside Hg. In our tests it moved some heavy elements' by next to nothing, and Bi's in Bi₂Se₃ by over half.", "We haven't compared a gradient at Hg with measurement, so the known error doesn't cover it.", "The remaining notes are on the crystal's structure and ground state.", "In our tests on compounds of Rh, Ir, Pd, Pt or Au with oxygen or a halogen, the gap in r²SCAN was typically 30 to 50% narrower than HSE06's, which may itself be too wide."], "structure": {"cell": {"a": 5.542, "c": 9.368}, "sites": [["Na", "2c", "1/3", "2/3", 0.25], ["Hg", "2b", 0, 0, 0], ["Rh", "2d", "2/3", "1/3", 0.25], ["F", "12i", 0.0352, 0.371, 0.6318]], "relaxed_in": "r²SCAN", "starting_structure": "a calculated one from the Alexandria database"}, "values": {"sites": {"Na": {"Vzz_1e21_V_per_m2": 0.53, "asymmetry": 0.0, "isotope": "23Na", "quadrupole_coupling_size_MHz": 1.34, "highest_NQR_line_MHz": 0.67}, "Hg": {"Vzz_1e21_V_per_m2": 4.47, "asymmetry": 0.0, "Vzz_axis": "along c", "isotope": "201Hg", "quadrupole_coupling_size_MHz": 41.8, "highest_NQR_line_MHz": 20.9}, "Rh": {"Vzz_1e21_V_per_m2": -1.3, "asymmetry": 0.0}, "F": {"Vzz_1e21_V_per_m2": 15.5, "asymmetry": 0.39}}}, "ground_state": {"method": "r²SCAN", "program": "dft", "energy_above_hull_meV_per_atom": 11, "magnetic_order": "none"}, "run_times": {"this_property": ["r²SCAN single point with electric field gradients (18 atoms, 196 k-points): 20 s on 4 vCPUs (Intel Xeon)."]}}